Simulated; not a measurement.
{"formula": "GaAl3As4", "space_group": "P-43m", "property": "refractive index and optical absorption", "method": {"name": "r²SCAN by independent particles, moved to HSE06's gap, without excitons, local fields, phonons or spin–orbit coupling", "program": "dft", "known_error": "In our tests on 54 crystals with direct gaps over 1.2 eV, it missed the refractive index measured below the gap by 3% on average, while Abbe numbers were about a quarter too high, and absorption near the edge was often only half the measured."}, "notes": ["The onsets share the error of HSE06's gap. In our tests on 150 semiconductors to which it gave 1 to 4 eV, HSE06 missed the measured gap by 0.3 eV on average, and was up to about 1 eV too narrow in ionic ones.", "The remaining notes are on the crystal's structure and ground state.", "The gap in r²SCAN is typically 20 to 30% too narrow, by our tests."], "caution": "Some of these results are doubtful; see the notes after them.", "values": {"refractive_index_at_long_wavelengths": 2.92, "electronic_permittivity": 8.52, "refractive_index_at_589_nm": 3.28, "abbe_number": null, "onset_of_direct_absorption_at_1_per_μm_eV": 2.11, "onset_above_band_gap_eV": 0.21, "onset_of_direct_absorption_at_10_per_μm_eV": 3.17, "direct_absorption_at_589_nm_per_μm": 0.9, "efficiency_of_an_ideal_solar_cell_0.5_μm_thick_by_direct_absorption_percent": 16.2}, "measured": ["Measured on Al0.75Ga0.25As (alloy, F-43m): refractive index 3.027 (film, at 1550 nm, m-line grating coupling).", "Measured on Al0.75Ga0.25As (alloy, F-43m): refractive index 3.08 (film, at 1310 nm, m-line grating coupling)."], "structure": {"cell": {"a": 5.677}, "sites": [["Ga", "1a", 0, 0, 0], ["Al", "3c", 0, 0.5, 0.5], ["As", "4e", 0.2504, 0.2504, 0.2504]], "relaxed_in": "r²SCAN", "starting_structure": "an ordered model of a disordered alloy, made by putting other elements into a structure from the Materials Project or the Crystallography Open Database and relaxing it with the learned potential PET-OMat"}, "ground_state": {"method": "r²SCAN", "program": "dft", "energy_above_hull_meV_per_atom": 3, "magnetic_order": "none"}, "notes_on_the_results": {"notes": ["Every transition is moved up by 0.38 eV, which makes the least direct gap 2.08 eV, as in HSE06. The band gap in HSE06 is 1.90 eV, and without phonons nothing is absorbed between the two.", "The transition across r²SCAN's least direct gap, at Γ, is allowed: its Kane energy 2|p|²/m is 6.06 eV, as a mean over polarisations. That is summed over the 3 transitions within about 0.03 eV of the lowest.", "Up to 9 eV, the mean ε₂, smoothed, has peaks of 28 at 4.9 eV and 13 at 6.3 eV.", "Light of 589 nm lies above the direct gap, so the index there is the real part of a complex one, which we haven't tested and which can change fast with the wavelength. The index rises by 0.2290 from 656 to 486 nm, for an Abbe number of 10.0, which doesn't count, since the crystal absorbs at or near those wavelengths.", "Sunlight (AM1.5G) offers 16.9 mA/cm² above the band gap of 1.90 eV, of which a film 500 nm thick on a mirror, with no reflection at its front, absorbs 11.0 by direct transitions. With only the radiative loss of a perfect absorber with that gap, a film's efficiency would be 16.2%.", "Spin–orbit coupling, which is left out, narrows the least direct gap by 0.11 eV, and may move the onsets by as much."]}, "run_times": {"this_property": ["HSE06 single point with band energies (8 atoms, 54 k-points, bands at 1 k-point): 14 s on 16 vCPUs (AMD EPYC).", "r²SCAN single point with independent-particle optics, 2 runs (8 atoms, 5×5×5 k-mesh): 6 s (1 k-point for the optics, 15 empty bands) and 39 s (35 empty bands) on 4 vCPUs (AMD EPYC).", "Together these used 6.7 vCPU-minutes."]}}